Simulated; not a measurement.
{"title": "A matched pair for the selective deposition of Co: CoCp(CO)₂, with aniline as the inhibitor, on Cu(111) and on SiOCH", "precursor": "CoCp(CO)₂ [dicarbonyl(cyclopentadienyl)cobalt]", "inhibitor": "aniline", "co-reactant": "H₂ [hydrogen]", "series": ["Selective deposition: each precursor, after aniline, on two surfaces. The first is bare Cu(111), and the second is methylated amorphous SiO₂ (a model of SiOCH), with 2.8 Si–CH₃ and 1.4 OH per nm²", "Selective deposition: CoCp(CO)₂ [dicarbonyl(cyclopentadienyl)cobalt], after each inhibitor, on two surfaces. The first is bare Cu(111), and the second is methylated amorphous SiO₂ (a model of SiOCH), with 2.8 Si–CH₃ and 1.4 OH per nm²"], "method": "Plane-wave PAW DFT, on periodic slabs. Learned potentials quenched any glass and proposed the poses and paths, and r²SCAN+rVV10 refined the lowest, so it gives the structures, bond lengths and charges. The other functionals' energies are single points on those structures, with hybrids only where the slab has a gap. A lower pose or path may exist, and only a few sorts of first reaction were searched. On a layer those were up to three sorts at what is left of the surface, and one attack on the inhibitor.", "known_errors": "Such calculations failed our test of whether they predict a measured selectivity. A kinetic rule, which we fixed beforehand, turned their energies into a call of growth on one surface, on the other, or with no selectivity. It was right for 22 of 50 published cases (44%), where always saying “no selectivity” is right for 25. Of the 25 selective cases it got 6 and had 3 backwards, and it called 9 of the other 25 selective. Where all the functionals agreed it was right for 19 of 38. On 24 further cases it got 11, as does that same guess. This tests the slabs, the energies and that rule together, and says nothing of any one energy's accuracy. The simpler comparisons of rates that are given here weren't tested themselves, and neither they nor the methods' agreement should be read as a forecast of whether or where a film grows. Each surface is one small, ideal patch, which is taken to stay as it is. A rate is that of the most reactive site that was found, however scarce, so a face with few such sites can seem as reactive as one with many. Steps, grain boundaries, dirt, later reactions, the precursor's decomposition in the gas and the growth of nuclei are left out, so a ratio of first steps' rates isn't a film's selectivity. This method's transition states missed our check against measurements: r²SCAN+rVV10 put 18 of 19, mostly of small molecules on silicon and metals, lower against the gas than experiments do, and was off by 0.38 eV on average (76% of their mean size, or 3.7 decades in a rate at 250 °C), and rev-vdW-DF2 by 0.30 eV (59%). A second check judged r²SCAN+rVV10's mean errors by pass marks that we fixed beforehand. Its measurements are mostly of small molecules, and its desorptions mostly of weakly bound ones, near 200 K. The 55 free-energy barriers to desorption from metals were 22% off, mostly too high, which passes, but is no better than guessing one value for all (rev-vdW-DF2 was 30% off, mostly too low, and misses). Without Au and Ag r²SCAN+rVV10's error is 32%, which would miss. The 31 on bare oxides and graphite were 18% off, which passes (rev-vdW-DF2 was 29% off, and misses). The 20 prefactors of desorption were 1.5 decades off, mostly too high, which only just passes, but is no better than guessing one value for all. The 16 free-energy barriers to a first reaction on metals were 26% off, mostly too low, which misses (rev-vdW-DF2 was 26% off, mostly too low, and misses). The 14 free-energy barriers to a layer's decomposition on metals were 51% off, mostly too high, which misses, and is no better than guessing one value for all (rev-vdW-DF2 was 50% off, and misses). The worst was four times too high, in a perfect layer that left its fragments no free site, and 3 more layers gave no value. The 10 chances that a precursor reacts at a collision were 4.2 decades off, too high in 8, which misses, and is no better than guessing one value for all (rev-vdW-DF2 was 4.0 decades off, too high in 8, and misses). About half of those references are our estimates from the dose that saturates a face, whereas the calculation is for its best site. The 12 chances that H₂ or CH₄ reacts at a collision with a metal were 1.6 decades off, too high in 12, which passes (rev-vdW-DF2 was 1.0 decades off, too high in 10, and passes). The 43 full layers' densities were 27% off, which misses. On metals the outcome was right for 42 of 43 molecules that react on heating, and 18 of 27 that leave whole, which misses. Another 5 of its slowest cases hadn't ended. No rate was checked for a precursor of Mo, Ru or Hf, on a native oxide, or for any precursor on a layer. The SiOCH slab may not be in its lowest form. ", "definitions": "Energies are electronic ones, in eV, with no zero-point term. A binding energy, a top and a reaction energy count from the surface and the molecule apart, and are negative where they lie lower. A reaction's top is its highest saddle, or what stands in for one, and its products may lie higher still. Its barrier is that top above the whole molecule's bound state, as it's given. No barrier was searched between that state and the gas or a path's start, so the desorption barrier is taken as the binding's size. A reaction's values are those of the site where its path was followed, and its product may lie lower at another. A table of the fastest reaction's rates takes each method's own fastest at each temperature. But on a layer each reaction's way in from the gas was followed too, and gives the top where it's the harder step. A layer's loss counts from the intact layer, with any co-reactant apart. It's that of one of the better-held molecules, so a weaker one may go sooner, and the last ones later. A method that has no value for it is given r²SCAN+rVV10's in the fates. Those and the uptakes are a freshly dosed layer's, before any co-reactant. A star marks what is bound to the surface, and ·H a molecule or ligand that has taken up a hydrogen.", "rates": {"about": "Rates are by transition-state theory, from each named method's energies on r²SCAN+rVV10's structures, with a value for each temperature. The spread is the range of the methods' logarithms. rev-vdW-DF2 and optB88-vdW are close kin, so their agreement shows little. Gases are ideal, with their translation, rigid rotation, symmetry number and spin. Calculated vibrations are r²SCAN+rVV10's harmonic ones, of the whole molecule and of the surface's light atoms that it engages. A small imaginary one counts as real, and any under 50 cm⁻¹ is raised to that. Estimated vibrations come from a rule of ours, which turns a gas's rigid motions into soft vibrations and is fitted to calculated ones, so their prefactors are only typical ones. On 919 calculated states, most of them outside that fit, it misses the free energy's thermal part by 12% on average (about 13-fold in a rate at 280 °C), and by far more with bulky ligands, so it's shifted to match a like calculated state where there is one. For a bulky precursor that is bonded or reacting on an insulator's layer, that shift instead comes from fits of ours to how tightly its structure is held, made on about 4,000 calculated states. With each face left out in turn, they miss those states' thermal part by 5% on average (about threefold in a rate at 250 °C). They're less sure in the most crowded states, and at a top that is no saddle. On a conductor's layer the same fits are used, and are less sure, since they were made on insulators. They're corrected there by half of their mean miss on the clean face, for that precursor or else for others. Every site is taken to cover 0.2 nm², to match the calculated one, to ignore its neighbours and to trap each molecule that strikes it while it's empty. Desorption follows from that by detailed balance. “At once” marks a constant over kT/h, about 10¹³ s⁻¹, where this theory fails and no spread is given. A reaction's rate is how fast an unreacted site is converted for good, if that were its only reaction. A product can fall back until its by-product leaves, or until a further step uses it up, which is assumed to take a second. Only the time that a site spends unreacted is counted, so a rate can exceed that step's. A layer's group that leaves as a molecule counts as lost only once it's in the gas. An H atom that splits off an arriving molecule on a metal is assumed not to return. The rate includes the wait for a molecule, so it can't exceed the collisions, and methods that all reach that limit may still differ on the barrier. Tunnelling, other conformers and a weakly bound molecule's free gliding are left out, so the spread isn't the whole error. These are single steps on an ideal face, and not rates of growth.", "celsius": [150, 250, 350], "pressures_Pa": {"precursor": 10, "inhibitor": 100, "co-reactant": 100}}, "surfaces": {"Cu(111)": {"is": "bare Cu(111)", "work_function_eV": {"r²SCAN+rVV10": 4.93}}, "SiOCH": {"is": "methylated amorphous SiO₂ (a model of SiOCH), with 2.8 Si–CH₃ and 1.4 OH per nm²", "note": "This is one patch of 1.5 nm² of one glass, whose sites differ from each other and from other patches'. It has strained small rings, and hollows about 5 Å deep. Its methyls are all on top, where a real low-k film also has them inside, and often pores.", "slab's_band_edges_from_the_vacuum_eV": {"r²SCAN+rVV10": {"highest_filled": -7.73, "lowest_empty": -1.43}, "HSE06-D3(BJ)": {"highest_filled": -8.57, "lowest_empty": -1.24}}}}, "precursor_on_the_clean_surfaces": {"SiOCH": {"cell": "1.45 nm², 109 atoms before the gas, 1×1 k-points and 540 eV", "whole_molecule": {"held_by": "no bond or hydrogen bond, going by distances", "shortest_distances_Å": {"its C to the face's H": 2.5}, "bader_charge_of_the_bound_molecule_e": 0.03, "binding_energy_eV": {"r²SCAN+rVV10": -0.75, "rev-vdW-DF2": -0.63, "optB88-vdW": -0.94, "HSE06-D3(BJ)": -0.82, "ωB97M-V": -0.81, "spread": "0.31 eV (41%)"}, "vibrations": "calculated", "desorption": {"log10_prefactor_per_second_at_250_C": 17.6, "log10_rate_constant_per_second": {"r²SCAN+rVV10": [10.1, 11.5, 12.5], "rev-vdW-DF2": [11.4, 12.6, "at once"], "optB88-vdW": [7.8, 9.7, 10.9], "HSE06-D3(BJ)": [9.2, 10.8, 11.9], "ωB97M-V": [9.3, 10.9, 11.9], "spread": [3.6, 2.9, null]}}}, "fastest_reaction_by_r²SCAN+rVV10_at_250_C": {"equation": "O–H* + CoCp(CO)₂ → O–Co(CO)₂* + CpH", "sort": "exchange of its C₅H₅ with the face's O–H", "lengths_at_its_top_Å": {"O–H, parting": 1.38, "H–C, forming": 1.28, "Co–O, forming": 1.88}, "reaction_energy_with_the_by_product_in_the_gas_eV": {"r²SCAN+rVV10": 1.64, "rev-vdW-DF2": 1.52, "optB88-vdW": 1.27, "HSE06-D3(BJ)": 1.38, "ωB97M-V": 1.47, "spread": "0.37 eV (23%)"}, "desorption_barrier_of_the_by_product_eV": {"r²SCAN+rVV10": 0.84, "rev-vdW-DF2": 0.72, "optB88-vdW": 0.83, "HSE06-D3(BJ)": 0.71, "ωB97M-V": 0.82, "spread": "0.13 eV (15%)"}, "vibrations": "calculated", "log10_prefactor_per_second_at_250_C": 12.6}, "other_reactions": [{"equation": "CoCp(CO)₂ → Co(C₅H₅)(CO)* + CO", "r²SCAN+rVV10": {"reaction_energy_with_the_by_product_in_the_gas_eV": 1.65}}]}}, "inhibitor_on_the_clean_surfaces": {"Cu(111)": {"cell": "0.88 nm², 64 atoms before the gas, 4×4 k-points and 510 eV", "whole_molecule": {"held_by": "1 bond between its N and the face's Cu", "shortest_distances_Å": {"its N to the face's Cu": 2.21}, "bader_charge_of_the_bound_molecule_e": 0.06, "binding_energy_eV": {"r²SCAN+rVV10": -1.18, "rev-vdW-DF2": -0.86, "optB88-vdW": -0.96, "spread": "0.32 eV (27%)"}, "vibrations": "calculated", "desorption": {"log10_prefactor_per_second_at_250_C": 17.2, "log10_rate_constant_per_second": {"r²SCAN+rVV10": [4.3, 6.8, 8.4], "rev-vdW-DF2": [8.1, 9.8, 11.0], "optB88-vdW": [6.9, 8.9, 10.2], "spread": [3.8, 3.0, 2.6]}}}, "fastest_reaction_by_r²SCAN+rVV10_at_250_C": {"equation": "aniline → NHPh* + H*, by N–H scission", "doubts": ["Some of these results are doubtful; see the notes after them."], "sort": "scission of its N–H bond", "lengths_at_its_top_Å": {"N–H, parting": 1.62}, "bader_charge_of_the_gas's_atoms_at_its_end_e": -0.78, "vibrations": "calculated", "log10_prefactor_per_second_at_250_C": 12.5, "notes_on_the_results": {"doubts": ["By r²SCAN+rVV10 at 250 °C its H could return within a second, so its rate holds only if that H is carried off.", "Its reaction energy is that of a lower form of the product, to which no way was calculated."]}}, "other_reactions": [{"equation": "aniline → C₆H₆N* + H*, by C–H scission"}]}, "SiOCH": {"cell": "1.45 nm², 109 atoms before the gas, 1×1 k-points and 540 eV", "whole_molecule": {"held_by": "1 hydrogen bond between its N and the face's H and 1 hydrogen bond between its H and the face's O", "shortest_distances_Å": {"its N to the face's H": 1.87, "its H to the face's O": 2.24}, "bader_charge_of_the_bound_molecule_e": 0.06, "binding_energy_eV": {"r²SCAN+rVV10": -0.93, "rev-vdW-DF2": -0.91, "optB88-vdW": -1.13, "HSE06-D3(BJ)": -1.05, "ωB97M-V": -0.98, "spread": "0.22 eV (24%)"}, "vibrations": "calculated", "desorption": {"log10_prefactor_per_second_at_250_C": 17.6, "log10_rate_constant_per_second": {"r²SCAN+rVV10": [7.8, 9.7, 10.9], "rev-vdW-DF2": [8.1, 9.9, 11.1], "optB88-vdW": [5.4, 7.8, 9.3], "HSE06-D3(BJ)": [6.3, 8.5, 9.9], "ωB97M-V": [7.2, 9.2, 10.5], "spread": [2.7, 2.1, 1.8]}}}, "fastest_reaction_by_r²SCAN+rVV10_at_250_C": {"equation": "aniline → NHPh* + H*, by N–H scission, opening one of the face's Si–O bonds", "doubts": ["Some of these results are doubtful; see the notes after them."], "sort": "scission of its N–H bond", "lengths_at_its_top_Å": {"N–H, parting": 1.48, "O–Si, parting": 1.95, "H–O, forming": 1.08, "N–Si, forming": 1.84}, "bader_charge_of_the_gas's_atoms_at_its_end_e": -0.11, "vibrations": "calculated", "log10_prefactor_per_second_at_250_C": 12.2, "notes_on_the_results": {"doubts": ["By r²SCAN+rVV10 at 250 °C its product mostly falls back, so its rate rests on the assumed further step, and would be higher if that is quicker."]}}, "other_reactions": [{"equation": "OH* + aniline → NHPh* + H₂O", "r²SCAN+rVV10": {"reaction_energy_with_the_by_product_in_the_gas_eV": 0.24}}]}}, "inhibitor_layers": {"Cu(111)": {"form": "a layer of C₆H₆N from aniline, held by N–Cu bonds (aniline → C₆H₆N* + ½ H₂)", "height_Å": 6.4, "bonds_to_the_face": {"N–Cu": {"for_each_molecule": 2.0, "mean_Å": 2.04}}, "share_of_the_face_hidden_from_above": 1.0, "widest_opening_from_above_Å": 0.1, "widest_opening_with_one_missing_Å": 1.8, "energy_of_adding_the_first_eV": {"r²SCAN+rVV10": -0.46, "rev-vdW-DF2": -0.1, "optB88-vdW": -0.18, "spread": "0.36 eV (78%)"}, "notes_on_the_results": {"doubts": ["At 200 °C, with the inhibitor at 100 Pa and what it gives off at 0.1 Pa, this layer's free energy is about 1.2 eV a cell above that of the clean face, by r²SCAN+rVV10 and a lone molecule's thermal terms. So it would fill only with more of the inhibitor, or less of that gas."]}}, "SiOCH": {"form": "a layer of C₆H₆N and H from aniline, held by N–Si bonds, in which each molecule has opened one of the face's own bonds (aniline → C₆H₆N* + H*)", "doubts": ["Some of these results are doubtful; see the notes after them."], "height_Å": 5.3, "bonds_to_the_face": {"N–Si": {"for_each_molecule": 1.0, "mean_Å": 1.73}}, "hydrogen_bonds": {"the face's O–H to its N": {"for_each_molecule": 0.2, "mean_Å": 1.81}}, "share_of_the_face_hidden_from_above": 0.88, "widest_opening_from_above_Å": 2.2, "widest_opening_with_one_missing_Å": 3.1, "face's_protons_left_in_the_cell": {"O–H": 8}, "energy_of_adding_the_first_eV": {"r²SCAN+rVV10": -0.95, "rev-vdW-DF2": -0.88, "optB88-vdW": -1.04, "HSE06-D3(BJ)": -1.04, "ωB97M-V": -0.98, "spread": "0.16 eV (17%)"}, "notes_on_the_results": {"doubts": ["By r²SCAN+rVV10 this form wouldn't be taken up in 100 s at 100 Pa and then stay for a second, between 100 and 300 °C, so the layer may not form.", "Its first molecule's energy is -0.95 eV in r²SCAN+rVV10, where the separate calculation of its reactions on the clean face gave -0.54, at another site or in another pose or cell.", "The layer with a hole lies 0.5 eV above the best packing of as many molecules, and one of its face's atoms is 3.3 Å from its place on the clean face. So the hole may be more reactive than a site that was never filled."]}}}, "precursor_on_a_full_layer": {"Cu(111)": {"note": "These take the layer as given, though r²SCAN+rVV10 doesn't show it to stay at 350 °C.", "not_searched": ["The clean face's reaction CoCp(CO)₂ → C₇H₄CoO₂* + H*, by C–H scission wasn't searched here."], "whole_molecule": {"held_by": "no bond or hydrogen bond, going by distances", "shortest_distances_Å": {"its Co to an inhibitor's H": 3.01}, "height_of_its_Co_above_the_undisturbed_layer's_highest_heavy_atom_Å": 3.4, "bader_charge_of_the_bound_molecule_e": 0.0, "binding_energy_eV": {"r²SCAN+rVV10": -0.42, "rev-vdW-DF2": -0.36, "optB88-vdW": -0.53, "spread": "0.17 eV (40%)"}, "vibrations": "estimated", "desorption": {"log10_rate_constant_per_second": {"r²SCAN+rVV10": ["at once", "at once", "at once"], "rev-vdW-DF2": ["at once", "at once", "at once"], "optB88-vdW": [12.2, "at once", "at once"]}}}}, "SiOCH": "It wasn't calculated, since this layer isn't shown to stay at any of these temperatures, by any of the methods."}, "precursor_on_a_layer_with_one_molecule_missing": {"Cu(111)": {"note": "These take the layer as given, though r²SCAN+rVV10 doesn't show it to stay at 350 °C.", "not_searched": ["The clean face's reaction CoCp(CO)₂ → C₇H₄CoO₂* + H*, by C–H scission wasn't searched here."], "whole_molecule": {"held_by": "no bond or hydrogen bond, going by distances", "shortest_distances_Å": {"its H to an inhibitor's C": 2.67}, "height_of_its_Co_above_the_undisturbed_layer's_highest_heavy_atom_Å": 3.1, "bader_charge_of_the_bound_molecule_e": -0.01, "binding_energy_eV": {"r²SCAN+rVV10": -0.45, "rev-vdW-DF2": -0.4, "optB88-vdW": -0.59, "spread": "0.19 eV (42%)"}, "vibrations": "estimated", "desorption": {"log10_rate_constant_per_second": {"r²SCAN+rVV10": ["at once", "at once", "at once"], "rev-vdW-DF2": ["at once", "at once", "at once"], "optB88-vdW": [11.5, 12.6, "at once"]}}}}, "SiOCH": "It wasn't calculated, since this layer isn't shown to stay at any of these temperatures, by any of the methods."}, "comparison": {"about": "These are calculated steps on ideal slabs, and no forecast of whether or where a film grows, even where the methods agree. A rule that we built on such steps called 22 of 50 published cases of selective deposition rightly (44%), where always saying “no selectivity” gets 25. What follows comes from the same states as the rates above. The precursor's uptake is how often an empty site gains it for at least a second. Where the bound molecule stays that long, every collision is assumed to count, less any that a calculated saddle before that state turns back. Otherwise it's the collisions times the chance of its likeliest reaction that leaves its central atom there. It has a range where a product can fall back or carry that atom off, or where the whole molecule, if it ignored its neighbours, would fill most sites but leaves within a second, as the further step that uses that state up takes a second or no time. Where r²SCAN+rVV10 has a by-product leave within that second, its calculated exit is the further step, and gives no range. By our own criterion the inhibitor stays where a lone molecule takes the layer's form within 100 s at 100 Pa, and then can't return to the gas within a second. A form that loses an H to a metal, or an acidic one to a bare metallic nitride's N or a metal's adsorbed O (whose hop to the metal is assumed), stays instead unless it's over 0.2 eV uphill in free energy, with that H adsorbed or gone as H₂ at 0.1 Pa, and always where we lack the H's energy. The layer is then taken to be complete, unless heat removes one of its molecules, or takes one over the top of a scission on a metal (other than a β hydrogen's), within a second, which may only thin it, and the precursor then has no rate. Nor has it where a form that wouldn't last crosses such a top, or loses one of two fragments other than H, sooner than it returns to the gas. Otherwise, where no form stays the surface is taken to be clean, though a few molecules may still break there, and where only another form does, whose layer wasn't calculated, the precursor has no rate. A layer is full by our own cut-off on what a further molecule gains, and a missing molecule's site is as it was before the inhibitor came. Further bonds, cross-links and reactions of a molecule's leftover ligands are left out, and only a few sorts of loss were searched. A form that has given off a by-product is assumed not to return, though on a hydroxylated oxide it might, by taking a neighbouring OH's proton.", "the_inhibitor's_fate": {"Cu(111)": {"note": "These leave out its decomposition, which has no calculated rate.", "r²SCAN+rVV10": ["stays but may not fill its layer", "stays only if its by-product can't return", "doesn't stay"], "rev-vdW-DF2": ["doesn't stay", "doesn't stay", "doesn't stay"], "optB88-vdW": ["doesn't stay", "doesn't stay", "doesn't stay"]}, "SiOCH": {"r²SCAN+rVV10": ["doesn't stay by the paths that were found", "doesn't stay by the paths that were found", "doesn't stay"], "rev-vdW-DF2": ["doesn't stay by the paths that were found", "doesn't stay by the paths that were found", "doesn't stay"], "optB88-vdW": ["doesn't stay by the paths that were found", "doesn't stay by the paths that were found", "doesn't stay"], "HSE06-D3(BJ)": ["doesn't stay by the paths that were found", "doesn't stay by the paths that were found", "doesn't stay"], "ωB97M-V": ["doesn't stay by the paths that were found", "doesn't stay by the paths that were found", "doesn't stay"]}}, "log10_of_the_precursor's_uptake_on_Cu(111)_over_that_on_SiOCH": {"without the inhibitor": {"r²SCAN+rVV10": [19.3, "13.3 to 15.9", "11.0 to 13.9"], "rev-vdW-DF2": ["13.1 to 18.3", "8.1 to 15.5", "6.9 to 13.4"], "optB88-vdW": ["10.1 to 15.0", "5.3 to 12.6", "3.9 to 11.0"], "spread": [9.2, 8.0, 7.1]}}, "at_250_C": {"the inhibitor": "By r²SCAN+rVV10, on Cu(111) the inhibitor stays only if its by-product can't return, and on SiOCH it doesn't stay by the paths that were found. On Cu(111) the layer's form lasts only if the H that it loses is carried off. On Cu(111) the full layer's free energy is about 1.7 eV a cell above that of the clean face, with its by-product at 0.1 Pa, so it may not fill. On Cu(111) no rate is given for the layer's loss by heat or H₂. By rev-vdW-DF2 and optB88-vdW, on Cu(111) it doesn't stay.", "without the inhibitor": "By r²SCAN+rVV10, on Cu(111) the precursor is taken up by reacting (CoCp(CO)₂ → C₇H₄CoO₂* + H*, by C–H scission), at about 10^2 s⁻¹, or at about 10^4 s⁻¹ if the product of another path (CoCp(CO)₂ → Co(C₅H₅)(CO)* + CO*), which can fall back, is used up at once. On Cu(111) that holds only if the H that it loses doesn't return. On SiOCH the precursor is taken up by reacting (O–H* + CoCp(CO)₂ → O–Co(CO)₂* + CpH), at under 10^-10 s⁻¹. Its calculated uptake is at least tenfold faster on Cu(111) by all 3 methods."}}, "run_times": {"about": "Measured hours of all the calculations that this pair draws on, most of which other records share. A card is a GPU.", "programs": ["dft", "dft", "PET-MAD-S 1.6.0", "dft-python", "simple-dftd3 1.7"], "r²SCAN+rVV10": {"core_hours": 2334.22}, "rev-vdW-DF2": {"core_hours": 242.22}, "optB88-vdW": {"core_hours": 259.26}, "HSE06-D3(BJ)": {"core_hours": 24.04, "card_hours": 0.08}, "ωB97M-V": {"core_hours": 250.94, "card_hours": 0.15}, "searches, and other runs": {"core_hours": 933.15, "card_hours": 0.29}}}